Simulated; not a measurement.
{"formula": "RbLiSnTe2", "space_group": "C2/m", "property": "orbital make-up of the electronic states", "method": {"name": "r²SCAN+rVV10, with Löwdin's projections of the states", "program": "our DFT code", "known_error": "In our tests on 61 crystals, our DFT code and VASP agreed within 0.05 eV on a centre and 1 point on a share nine times in ten, but another choice of orbitals often changes a share by 10 to 60% of itself, and typically moves a centre by 0.1 eV, or by 0.3 for an early metal's d and 0.7 for a metal's p."}, "notes": ["Our DFT code projects the states on free atoms' orbitals, made orthogonal by Löwdin's method, and our own script averages over energy, so counts and shares are approximate.", "A shell's centre is the mean energy of the middle 80% of its filled states, over all its element's atoms, and its marks are the means around their 10% and 90% points. Its count includes its share of the bonds, so a formally empty shell has one too.", "Energies are from the valence-band top, and states are counted down to −17 eV. A shell may have gaps between its marks, so its centre is a mean and needn't be a level. Weight in a distant band can pull a mark far out, and the centre too.", "The shares of the highest filled and the lowest empty state are means over any states that are degenerate with them. Those within 0.3 eV can differ, since a flatter band nearby can outweigh that state.", "The rest of the states lies in shells that aren't named, such as most elements' outer s, or in no orbital, as between the atoms. Most metals' empty p shells aren't projected on, so their neighbours' counts and shares take in part of that weight.", "These states are calculated without spin–orbit coupling, which would split Rb 4p, Sn 5p and Te 5p.", "The remaining notes are on the crystal's structure and ground state.", "Without spin–orbit coupling, a narrow gap in r²SCAN+rVV10 of a compound of Sb, Te, Hg or Tl can be too wide as well as too narrow.", "With spin–orbit coupling a gap in r²SCAN+rVV10 is usually too narrow, so it needn't be nearer the real one than the gap without."], "caution": "The crystal's structure or ground state is in some doubt; see the notes after the results.", "structure": {"cell": {"a": 15.487, "b": 4.401, "c": 10.81, "beta": 112.07}, "sites": [["Rb", "4i", 0.1046, 0, 0.2173], ["Li", "4i", 0.2019, 0, 0.8939], ["Sn", "4i", 0.4347, 0, 0.349], ["Te", "4i", 0.1797, 0, 0.6162], ["Te", "4i", 0.3878, 0, 1.0605]], "relaxed_in": "r²SCAN+rVV10", "starting_structure": "a calculated one from the Alexandria database"}, "values": {"filled_shells": {"Rb 4p": {"electrons_per_atom": 6.0, "centre_eV": -11.51, "lower_mark_eV": -11.7, "upper_mark_eV": -11.2}, "Sn 5s": {"electrons_per_atom": 1.7, "centre_eV": -6.14, "lower_mark_eV": -9.8, "upper_mark_eV": -0.6}, "Sn 5p": {"electrons_per_atom": 2.2, "centre_eV": null, "lower_mark_eV": null, "upper_mark_eV": -0.8}, "Te 5s": {"electrons_per_atom": 1.8, "centre_eV": -10.47, "lower_mark_eV": -11.3, "upper_mark_eV": -7.8}, "Te 5p": {"electrons_per_atom": 4.8, "centre_eV": -1.79, "lower_mark_eV": -3.7, "upper_mark_eV": -0.5}}, "shares_within_0.3_eV_of_the_valence_band_top_percent": {"Te 5p": 65, "Sn 5s": 17, "Sn 5p": 13, "Te 5s": 1, "the rest": 4}, "shares_within_0.3_eV_of_the_conduction_band_bottom_percent": {"Sn 5p": 49, "Te 5p": 20, "Te 5s": 11, "Sn 5s": 6, "the rest": 14}, "shares_of_the_highest_filled_state_percent": {"Te 5p": 76, "Sn 5s": 12, "Sn 5p": 9, "Te 5s": 1, "the rest": 3}, "shares_of_the_lowest_empty_state_percent": {"Sn 5p": 50, "Te 5p": 15, "Te 5s": 13, "Sn 5s": 5, "the rest": 17}}, "ground_state": {"method": "r²SCAN+rVV10", "program": "our DFT code", "energy_above_hull_meV_per_atom": 27, "magnetic_order": "none"}, "notes_on_the_results": {"notes": ["Part of Sn 5p lies far down, among the s bands, which pull its lower mark down to −9.4 eV, and can pull its centre too, which comes out at −3.05 eV, so neither is given as a value.", "The highest energy at which Rb 4p holds most of the states is −11.33 eV, with no empty range between that and the next filled states.", "The remaining notes are on the crystal's structure and ground state.", "The crystal's relaxation moved far from the starting structure.", "The crystal's strongest bonds, judged by their lengths, formed layers before its relaxation, and now form a three-dimensional network."]}, "run_times": {"this_property": ["Our DFT code, r²SCAN+rVV10 single point with density of states (10 atoms, 108 k-points, 1,014-point k-mesh for the density of states): 89 s on 16 vCPUs (Intel Xeon)."]}}